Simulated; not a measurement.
{"step": "NH3* + F* → NH2* + HF*", "face": "CoAl(110)", "about": "Part of a network of reactions for the thermal atomic layer deposition of CoAl on itself. The slab was cut from the crystal at rev-vdW-DF2's lattice (a = 2.839 Å), and is 6.2 Å thick, with its lowest 50% of atoms held and Al and Co outermost. It's the face that NiAl and RhAl have lowest in rev-vdW-DF2, and its surface energy is 5% above that of CoAl's own lowest, (210), at the middle of the film's range of chemical potentials. In rev-vdW-DF2's tests of this slab with Cl, CO and an adatom, a finer k-mesh than the energies' moved an energy of adsorption by up to 0.02 eV (0.8%), a wider cell (where the site was the same) by 0.006 eV (0.3%), and more held layers by 0.04 eV (1.9%), where the percentages are of those energies' mean size. The clean slab has no moment in rev-vdW-DF2, but r²SCAN+rVV10 has a magnetic state that is 41 meV an atom lower, which isn't used.", "method": "Plane-wave PAW DFT in our DFT code. rev-vdW-DF2 made the structures and vibrations, from starts that learned potentials proposed, and r²SCAN+rVV10, optB88-vdW and RPBE are single points on those structures. optB88-vdW is close kin to rev-vdW-DF2, so their agreement shows little, and RPBE has no dispersion, so it binds large fragments too weakly. A star marks what is adsorbed. Each fragment is alone in its cell on a clean face, where a film that grows is crowded and rough. Energies are electronic, with no zero-point energy unless they say so. The slab is Al32Co32, with its lowest 32 atoms held, in a cell of 0.91 nm² by 22.5 Å, with a dipole correction. Its k-mesh is 2×2 shifted for structures and 3×3 shifted for energies, which are extrapolated from a Gaussian smearing of 0.2 eV. Each energy had a search for lower electronic states. rev-vdW-DF2's also tested for a magnet, and the other methods have spin only where it found one. Wavenumbers are with the slab held still, so by the reduced mass the stretch of a bond to one of its atoms is too low, by up to about half where that atom is much the lighter. Reactants and products are each at their lowest found, and apart, from runs that aren't among those timed here. Atoms count as bonded within 1.22 times the sum of their covalent radii plus 0.1 Å, and hollows of different stacking aren't told apart.", "search": "The learned potential PET-MAD began 18 scans and 40 guesses with the bonds half made, and refined the lowest, which it also tried at 24 other places. Another learned potential climbed from 32 copies of the lowest tops. DFT tried 4 of the lowest paths, and a lower one may exist. Moves between sites and conformers are taken to be faster than the step. One calculator jumped between all these structures, which is the likely cause of any warning on its trajectory's energy.", "known_errors": ["Against 15 barriers of small molecules on Ru, Rh, Ir and NiAl, derived from measurements (three are those of functionals that match molecular beams, one of them RPBE), the mean absolute error was 0.41 eV (46% of the mean size) in rev-vdW-DF2, 0.50 (55%) in r²SCAN+rVV10, 0.35 (39%) in optB88-vdW and 0.16 (18%) in RPBE. On average rev-vdW-DF2 put the 7 from the gas 0.56 eV (77%) too low, the 5 splittings on the surface 0.29 eV (31%) too low and the 3 recombinations 0.28 eV (22%) too high. In rev-vdW-DF2, 29 differences between them of over 0.2 eV (0.87 on average) were 58% off, and 86% had the right sign. So rev-vdW-DF2 missed our pass mark (0.2 eV and 25%, with differences under 50% off and 85% right in sign). RPBE met it. Trends between faces are barely tested. No measured case had a halogen, a precursor or a large ligand, or was on Mo or a silicide.", "A random 162 steps were searched again on PET-MAD alone, about three times as hard and from another seed. In rev-vdW-DF2 its top was over 0.1 eV lower (about 14% of a typical barrier) in 24, and that much higher in 11. Only 10 of the lower ones were converged saddles that lead to the products, and those were at most 0.5 eV lower.", "As a test of the program alone, VASP made r²SCAN+rVV10 single points on the same structures for 1099 steps of smaller fragments without spin. Its barriers differed from our DFT code's by a mean 0.004 eV (0.6% of their mean size), and by at most 0.03."], "outcome": "The top is a saddle that was converged on DFT's forces, with a negative curvature along its mode. DFT relaxations from its two sides gave the structures before and after it. Those could stop at 0.05 eV/Å, so either may be a shelf and no true minimum.", "top_above_the_reactants_eV": {"rev-vdW-DF2": 1.09, "r²SCAN+rVV10": 1.32, "optB88-vdW": 1.13, "RPBE": 1.1, "range": "0.23 eV, 20% of their mean size (0.23 eV without RPBE)"}, "reaction_energy_eV": {"rev-vdW-DF2": 0.94, "r²SCAN+rVV10": 1.15, "optB88-vdW": 0.96, "RPBE": 0.79, "range": "0.36 eV, 37% of their mean size (0.21 eV without RPBE)", "signs": "agree"}, "rates": {"about": "By transition-state theory, at kT/h over the highest in free energy of the top and the two sides, with no tunnelling, diffusion or count of equivalent paths. Where two fragments meet, a constant is per site, and is to be multiplied by both coverages. The adsorbate's atoms vibrate harmonically on a rigid slab, with imaginary modes and those under 50 cm⁻¹ raised to that, which understates the entropy of what is loosely bound.", "°C": [200, 300, 400], "forward": {"rev-vdW-DF2_zero_point_change_to_the_top_eV": -0.12, "rev-vdW-DF2_prefactor_over_the_top_at_300_°C_per_s": "9.1e+11", "log10_rate_constant_per_s": {"rev-vdW-DF2": [1.6, 3.4, 4.7], "r²SCAN+rVV10": [-0.9, 1.4, 2.9], "optB88-vdW": [1.2, 3.1, 4.4], "RPBE": [1.6, 3.4, 4.6], "range": [2.5, 2.0, 1.8], "range_without_RPBE": [2.5, 2.0, 1.8]}}, "backward": {"rev-vdW-DF2_zero_point_change_to_the_top_eV": -0.02, "rev-vdW-DF2_prefactor_over_the_top_at_300_°C_per_s": "3.0e+11", "log10_rate_constant_per_s": {"rev-vdW-DF2": [10.1, 10.3, 10.4], "r²SCAN+rVV10": [9.9, 10.1, 10.3], "optB88-vdW": [10.0, 10.2, 10.4], "RPBE": [8.5, 9.0, 9.3], "range": [1.6, 1.3, 1.1], "range_without_RPBE": [0.2, 0.2, 0.1]}}}, "in_rev-vdW-DF2": {"apart": {"NH3*": "N to 1 Co", "F*": "F to 1 Al and 1 Co", "HF*": "no bond to the slab", "NH2*": "N to 1 Al and 1 Co"}, "along_the_path": {"before": {"eV_against_the_top_on_the_structures_mesh": -1.29, "parting_N1–H2_Å": 1.03, "forming_H2–F5_Å": 1.79, "bonded": "N to 1 Co; F to 1 Al"}, "top": {"eV_against_the_top_on_the_structures_mesh": 0.0, "parting_N1–H2_Å": 1.58, "forming_H2–F5_Å": 1.05, "bonded": "N to 1 Al and 1 Co; F to 1 Al"}, "after": {"eV_against_the_top_on_the_structures_mesh": -0.23, "parting_N1–H2_Å": 3.0, "forming_H2–F5_Å": 0.96, "bonded": "N to 1 Al and 1 Co"}}, "at_the_top": {"bonds_to_the_slab_Å": {"N1–Co(s)": [2.03], "N1–Al(s)": [2.18], "F5–Al(s)": [2.14]}, "own_bonds_Å": {"N1–H3": 1.03, "N1–H4": 1.03, "H2–F5": 1.05}, "bader_charge_e": -0.8, "bader_charges_e": {"N1": -1.33, "H2": 0.64, "H3": 0.35, "H4": 0.36, "F5": -0.82}, "work_function_eV": {"clean": 5.0, "with_it": 4.62}, "d_band_centre_of_the_bonded_atoms_when_clean_eV": -0.72, "largest_move_of_a_slab_atom_Å": 0.17, "wavenumbers_cm-1": "251i 95 155 180 203 390 605 631 686 1089 1099 1508 1865 3310 3399", "structure_Å": "N1 0.00 0.00 1.65; H2 0.44 -1.49 1.96; H3 -0.85 -0.01 2.23; H4 0.74 0.46 2.19; F5 0.75 -2.47 2.16; Al(s) -0.57 1.43 0.11; Co(s) 0.32 -0.83 -0.18; Al(s) 1.08 -3.19 0.17"}}, "notes_on_the_results": {"doubts": ["The minimum just before the top, with the reactants side by side, lies 0.22 eV below them apart, so the barrier from there is that much higher."]}, "run_times": ["a search for a fragment's poses with the learned potential PET-MAD (68 atoms): 87 s on 16 vCPUs (AMD EPYC).", "a search for a step's saddles with the learned potential PET-MAD (69 atoms): 1,030 s on 16 vCPUs (AMD EPYC).", "rev-vdW-DF2 search for a saddle and its ends in our DFT code, with the learned potential PET-MAD choosing the steps, 2 runs (69 atoms): 637 to 748 s each on 16 vCPUs (AMD EPYC, Intel Xeon).", "rev-vdW-DF2 relaxation of a slab in our DFT code (64 atoms): 17 s on 16 vCPUs (AMD EPYC).", "rev-vdW-DF2 single point on a slab in our DFT code, with a search for lower electronic states, 3 runs (64 to 69 atoms): 11 to 409 s each on 16 vCPUs (AMD EPYC, Intel Xeon).", "r²SCAN+rVV10 single point on a slab in our DFT code, with a search for lower electronic states, 2 runs (64 to 69 atoms): 62 to 214 s each on 16 vCPUs (AMD EPYC, Intel Xeon).", "optB88-vdW single point on a slab in our DFT code, with a search for lower electronic states, 2 runs (64 to 69 atoms): 23 to 26 s each on 16 vCPUs (AMD EPYC).", "RPBE single point on a slab in our DFT code, with a search for lower electronic states, 2 runs (64 to 69 atoms): 15 to 64 s each on 16 vCPUs (AMD EPYC, Intel Xeon).", "searches for saddles and their ends with a learned potential, and not DFT (69 atoms): 28 s on one shared H100.", "rev-vdW-DF2 force constants of an adsorbate by finite differences in our DFT code (69 atoms): 518 s on 16 vCPUs (Intel Xeon)."]}